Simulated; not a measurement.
{"material": "amorphous Si₀.₆Al₀.₄O₁.₈ on 4H-SiC", "family": "amorphous insulators on GaN and silicon carbide", "design": {"channel": "4H-SiC", "host": "Si", "guest": "Al", "share": 0.4, "nitrogen": 0}, "what": "one cell of amorphous Si₀.₆Al₀.₄O₁.₈", "formula": "Al16O72Si24", "method": "Quenched from the melt with the learned potential PET-MAD, which also gave the vibrations, and relaxed with its cell in r²SCAN (our DFT code). The gap with vibrations is from one snapshot, so its difference from the gap at rest is noisy. A gap is at Γ. It passes over one filled level for every 20 anions, and up to as many empty ones that are spread over fewer than ten atoms. The optical permittivity is from r²SCAN in VASP.", "check_against_measurements": {"summary": "Barriers for holes were compared with 18 photoemission values from three groups, mostly of simple oxides on GaN. A change of insulator within one group's values was 0.63 eV off, against 1.03 eV for predicting no change, but among the metal oxides alone it was hardly better than predicting no change. Barriers for electrons failed the same check (1.6 eV off, no better than no change), and oxynitrides, the interface's own dipole and the other properties are unchecked.", "properties": {"barrier for holes": {"bar": "missed, with an error in a change of 0.63 eV, where 0.5 was allowed and predicting no change gives 1.03", "least_change_taken_as_resolved": "0.65 eV"}}, "failed": {"barrier for electrons": "an error in a change of 1.63 eV, against a bar of 0.50 and 1.60 for predicting no change"}}, "known_limit": "Against 12 measured cases on GaN and SiC, ten of this method's conduction edges were within about 0.8 eV, as often high as low. MgO's was about 3 eV too low, and that of an oxide of Al and Ti 1.5 eV too high. So a change in the barrier for electrons between insulators was no better than predicting none.", "caveats": ["By our own rule, a cell is partly crystallised if its cations' strongest Bragg peak is over half a perfect crystal's. Glassy ones have 0.15 to 0.4 of it, and some lie between.", "The hybrid's gaps of these glasses can miss those of real films by about 2 eV either way. Silica's is 9.9 eV against a measured 8.9 (Afanas'ev and Stesmans, 2000), and MgO's barriers on GaN are 2.3 eV for holes and 0.1 for electrons, against a measured 1.2 and 2.8 (Supardan and colleagues, 2019)."], "quench_ps": 13.8, "partly_crystallised": false, "density_g_cm3": 2.461, "optical_permittivity_zz": 2.32, "gap_ev": {"r2scan": 5.278, "hse06": 6.39, "dielectric_dependent_pbe0": 9.02, "dielectric_dependent_pbe0_with_vibrations": 8.722}, "cations": {"Al": {"anions_around": 4.312, "median_bond_angstrom": 1.797}, "Si": {"anions_around": 4.042, "median_bond_angstrom": 1.615}}, "largest_force_left_ev_angstrom": 0.023, "structure_from_learned_potential": {"lattice_angstrom": [[11.506, 0.0, 0.0], [0.0, 11.506, 0.0], [0.0, 0.0, 11.506]], "sites_fractional": [["O", 0.0064, 0.6009, 0.8446], ["O", 0.9837, 0.0856, 0.4961], ["O", 0.1062, 0.806, 0.8287], ["Si", 0.1293, 0.5725, 0.3711], ["Al", 0.1432, 0.9661, 0.793], ["O", 0.1833, 0.4505, 0.7968], ["O", 0.8516, 0.9043, 0.1787], ["Si", 0.3912, 0.7771, 0.1932], ["Al", 0.2608, 0.4212, 0.9347], ["O", 0.2172, 0.2728, 0.6456], ["Al", 0.8938, 0.3261, 0.6819], ["O", 0.461, 0.6667, 0.2468], ["O", 0.2417, 0.5387, 0.0232], ["Al", 0.4853, 0.1027, 0.6791], ["Al", 0.987, 0.1663, 0.371], ["Al", 0.6118, 0.3369, 0.0183], ["Si", 0.7171, 0.9465, 0.7132], ["O", 0.3496, 0.8602, 0.2971], ["Si", 0.7489, 0.6703, 0.6747], ["O", 0.6283, 0.7934, 0.9428], ["O", 0.652, 0.5854, 0.6165], ["O", 0.2196, 0.9226, 0.4653], ["Si", 0.2594, 0.9754, 0.588], ["Si", 0.164, 0.2574, 0.1194], ["O", 0.4292, 0.1427, 0.8272], ["O", 0.1413, 0.6223, 0.6627], ["O", 0.2364, 0.0314, 0.8861], ["Al", 0.9652, 0.3988, 0.2702], ["O", 0.4402, 0.9325, 0.9118], ["O", 0.4791, 0.8454, 0.1131], ["O", 0.8963, 0.8003, 0.9109], ["O", 0.7278, 0.0844, 0.2446], ["O", 0.8853, 0.2887, 0.355], ["O", 0.6327, 0.654, 0.4037], ["O", 0.7179, 0.4527, 0.0047], ["Si", 0.8338, 0.0403, 0.1663], ["Si", 0.022, 0.7256, 0.9113], ["O", 0.3786, 0.1132, 0.0487], ["O", 0.8331, 0.0785, 0.0279], ["O", 0.2897, 0.2684, 0.1991], ["O", 0.282, 0.7401, 0.1156], ["Al", 0.7167, 0.4604, 0.847], ["O", 0.1397, 0.9375, 0.2461], ["O", 0.0574, 0.6754, 0.4377], ["O", 0.1268, 0.2219, 0.4199], ["O", 0.6139, 0.0043, 0.0368], ["Si", 0.3675, 0.0526, 0.9219], ["Si", 0.2538, 0.9548, 0.3321], ["O", 0.3008, 0.0844, 0.3328], ["O", 0.1457, 0.602, 0.2321], ["Si", 0.2776, 0.3767, 0.7087], ["O", 0.5024, 0.1776, 0.2327], ["O", 0.8699, 0.4757, 0.1874], ["O", 0.5917, 0.0013, 0.7011], ["O", 0.4923, 0.4969, 0.4673], ["Al", 0.7587, 0.7226, 0.9329], ["Al", 0.6961, 0.0875, 0.9468], ["O", 0.3385, 0.4644, 0.621], ["Al", 0.1063, 0.1917, 0.5795], ["O", 0.6617, 0.2461, 0.3788], ["O", 0.6689, 0.7745, 0.2308], ["Si", 0.0731, 0.0123, 0.148], ["O", 0.8096, 0.9946, 0.6242], ["O", 0.3636, 0.3535, 0.8251], ["O", 0.7655, 0.9895, 0.846], ["O", 0.8689, 0.797, 0.4098], ["O", 0.9923, 0.0019, 0.7936], ["O", 0.5701, 0.4059, 0.8594], ["O", 0.8102, 0.3605, 0.7987], ["O", 0.4617, 0.328, 0.0569], ["Si", 0.186, 0.6395, 0.1027], ["Si", 0.5082, 0.2804, 0.8172], ["Si", 0.6417, 0.1992, 0.248], ["Si", 0.6235, 0.5407, 0.4846], ["O", 0.6824, 0.2766, 0.1403], ["O", 0.9622, 0.085, 0.2281], ["Al", 0.9119, 0.9657, 0.9214], ["Si", 0.7659, 0.318, 0.4403], ["O", 0.9852, 0.203, 0.6773], ["Al", 0.2687, 0.2285, 0.3575], ["O", 0.3448, 0.3337, 0.4268], ["Al", 0.1323, 0.7683, 0.676], ["O", 0.0223, 0.9556, 0.033], ["O", 0.8034, 0.6501, 0.0557], ["O", 0.0182, 0.8293, 0.5961], ["Al", 0.9459, 0.0516, 0.6432], ["Si", 0.5444, 0.8895, 0.9995], ["O", 0.7507, 0.6137, 0.8115], ["Si", 0.0709, 0.5298, 0.7387], ["O", 0.5288, 0.2505, 0.6818], ["O", 0.0745, 0.6991, 0.0374], ["O", 0.26, 0.5497, 0.424], ["O", 0.7151, 0.8033, 0.7055], ["O", 0.6501, 0.5478, 0.1967], ["O", 0.8658, 0.6641, 0.5957], ["O", 0.1513, 0.1197, 0.1123], ["Si", 0.9522, 0.7414, 0.5074], ["O", 0.0611, 0.31, 0.1937], ["O", 0.0464, 0.462, 0.3774], ["O", 0.8019, 0.2869, 0.5674], ["Si", 0.766, 0.5308, 0.1159], ["Si", 0.3565, 0.4609, 0.4799], ["Al", 0.799, 0.8156, 0.2831], ["O", 0.2449, 0.8719, 0.6851], ["O", 0.1918, 0.3056, 0.9948], ["O", 0.3775, 0.046, 0.5919], ["Si", 0.4134, 0.2198, 0.1321], ["O", 0.1526, 0.0533, 0.6446], ["O", 0.6178, 0.2148, 0.9127], ["O", 0.9934, 0.4421, 0.6682], ["O", 0.7231, 0.4526, 0.4377], ["Si", 0.6, 0.6596, 0.2669]]}, "structure_after_r2scan": {"lattice_angstrom": [[11.402, 0.304, -0.158], [0.304, 11.81, -0.286], [-0.158, -0.286, 11.328]], "sites_fractional": [["O", 0.0098, 0.6062, 0.8449], ["O", 0.9727, 0.0983, 0.4951], ["O", 0.1091, 0.8041, 0.8363], ["Si", 0.1433, 0.5658, 0.3672], ["Al", 0.1381, 0.9597, 0.7956], ["O", 0.1914, 0.4451, 0.8073], ["O", 0.8385, 0.912, 0.1871], ["Si", 0.3933, 0.7826, 0.1822], ["Al", 0.2828, 0.407, 0.954], ["O", 0.2176, 0.2628, 0.6482], ["Al", 0.9004, 0.3355, 0.6905], ["O", 0.4643, 0.6701, 0.2258], ["O", 0.2521, 0.5326, 0.0327], ["Al", 0.4803, 0.0908, 0.6684], ["Al", 0.9836, 0.1708, 0.3696], ["Al", 0.6, 0.3523, 0.0134], ["Si", 0.7208, 0.9423, 0.702], ["O", 0.3558, 0.8584, 0.2977], ["Si", 0.7524, 0.6685, 0.6785], ["O", 0.6326, 0.7986, 0.946], ["O", 0.6505, 0.5882, 0.6246], ["O", 0.2103, 0.9203, 0.4576], ["Si", 0.2471, 0.9659, 0.5877], ["Si", 0.1579, 0.247, 0.1091], ["O", 0.4325, 0.1319, 0.8172], ["O", 0.1523, 0.6129, 0.6731], ["O", 0.2348, 0.0353, 0.8788], ["Al", 0.9685, 0.394, 0.2609], ["O", 0.4411, 0.9341, 0.9045], ["O", 0.475, 0.8565, 0.1098], ["O", 0.8952, 0.8007, 0.9144], ["O", 0.73, 0.1097, 0.2423], ["O", 0.8891, 0.3008, 0.354], ["O", 0.5998, 0.6583, 0.4184], ["O", 0.698, 0.4714, 0.0068], ["Si", 0.8308, 0.0441, 0.1681], ["Si", 0.0259, 0.7283, 0.9154], ["O", 0.3824, 0.125, 0.0382], ["O", 0.8274, 0.0752, 0.0279], ["O", 0.28, 0.2622, 0.2], ["O", 0.2835, 0.7443, 0.1018], ["Al", 0.7098, 0.4692, 0.8476], ["O", 0.1462, 0.941, 0.2375], ["O", 0.057, 0.652, 0.4447], ["O", 0.1248, 0.216, 0.4218], ["O", 0.6099, 0.0089, 0.0388], ["Si", 0.3681, 0.0555, 0.9114], ["Si", 0.2573, 0.9549, 0.3311], ["O", 0.3041, 0.0796, 0.3362], ["O", 0.1662, 0.6189, 0.2403], ["Si", 0.2773, 0.3656, 0.7136], ["O", 0.5018, 0.1978, 0.228], ["O", 0.8757, 0.4733, 0.1761], ["O", 0.5913, 0.9892, 0.6754], ["O", 0.4987, 0.4793, 0.4802], ["Al", 0.764, 0.7246, 0.9402], ["Al", 0.6868, 0.0856, 0.948], ["O", 0.3403, 0.4456, 0.6288], ["Al", 0.1018, 0.1881, 0.5832], ["O", 0.6623, 0.2729, 0.3784], ["O", 0.6607, 0.7825, 0.2545], ["Si", 0.0754, 0.0141, 0.1418], ["O", 0.816, 0.9904, 0.6214], ["O", 0.37, 0.3372, 0.8274], ["O", 0.7573, 0.9892, 0.8413], ["O", 0.8706, 0.782, 0.4083], ["O", 0.9868, 0.001, 0.7953], ["O", 0.5706, 0.3986, 0.8511], ["O", 0.8165, 0.3745, 0.8083], ["O", 0.4394, 0.342, 0.0521], ["Si", 0.1955, 0.6415, 0.1052], ["Si", 0.5113, 0.2713, 0.8092], ["Si", 0.6405, 0.2227, 0.2456], ["Si", 0.6181, 0.5446, 0.4893], ["O", 0.6708, 0.2982, 0.1388], ["O", 0.9631, 0.0845, 0.2257], ["Al", 0.9056, 0.9634, 0.918], ["Si", 0.7711, 0.3379, 0.4399], ["O", 0.984, 0.2058, 0.6875], ["Al", 0.2667, 0.222, 0.3599], ["O", 0.3483, 0.3237, 0.4266], ["Al", 0.136, 0.7564, 0.6822], ["O", 0.0179, 0.9498, 0.031], ["O", 0.8034, 0.6559, 0.0671], ["O", 0.0165, 0.8116, 0.6017], ["Al", 0.9451, 0.0594, 0.6447], ["Si", 0.5438, 0.8955, 0.9997], ["O", 0.7527, 0.6174, 0.8166], ["Si", 0.081, 0.5268, 0.7454], ["O", 0.5287, 0.2321, 0.6729], ["O", 0.0758, 0.6973, 0.0434], ["O", 0.2717, 0.5421, 0.4316], ["O", 0.7243, 0.8028, 0.702], ["O", 0.6641, 0.5594, 0.2146], ["O", 0.8662, 0.6528, 0.5949], ["O", 0.1519, 0.1117, 0.0983], ["Si", 0.9512, 0.7252, 0.5103], ["O", 0.0448, 0.291, 0.1773], ["O", 0.0758, 0.4518, 0.3484], ["O", 0.8062, 0.3084, 0.5694], ["Si", 0.7664, 0.5392, 0.119], ["Si", 0.3628, 0.4467, 0.4873], ["Al", 0.7985, 0.8185, 0.2842], ["O", 0.236, 0.8668, 0.6836], ["O", 0.194, 0.3022, 0.9929], ["O", 0.3638, 0.0323, 0.5925], ["Si", 0.4064, 0.2313, 0.1269], ["O", 0.1377, 0.0469, 0.6433], ["O", 0.61, 0.2157, 0.9159], ["O", 0.0025, 0.4402, 0.6723], ["O", 0.7308, 0.4714, 0.4357], ["Si", 0.5972, 0.6689, 0.2773]]}, "run_times": ["r²SCAN and HSE06 on the channel's crystal in our DFT code (8 atoms): 8 s on 16 vCPUs (Intel Xeon).", "melt, quench and vibrations of the glass with PET-MAD, 6 runs (112 atoms): 2,626 to 3,510 s each on 4 vCPUs (AMD EPYC).", "r²SCAN relaxation of the glass in our DFT code, 6 runs (112 atoms): 91 to 248 s each on 16 vCPUs (AMD EPYC, Intel Xeon).", "levels of the glass in our DFT code, once with HSE06 and twice with dielectric-dependent PBE0, 6 runs (112 atoms): 170 to 353 s each on 16 vCPUs (AMD EPYC, Intel Xeon).", "melt and quench of the insulator on the channel with PET-MAD, 10 runs (292 atoms): 767 to 2,076 s each on 16 vCPUs (AMD EPYC, Intel Xeon).", "r²SCAN relaxation of the stack in our DFT code, 10 runs (388 atoms): 152 to 309 s each on 16 vCPUs (AMD EPYC)."]}